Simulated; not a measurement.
{"formula": "Li3RhF6", "space_group": "R-3", "property": "electric field gradients and quadrupole couplings", "method": {"name": "r²SCAN", "program": "dft", "known_error": "In our tests on 74 crystals, 83 quadrupole couplings of various elements lay typically 10% from the measured ones, and within 25% four times in five, though small ones can be far off."}, "notes": ["The gradients are for atoms at rest. Vzz is the tensor's principal value of largest size. A coupling is the size of eQVzz/h, for the isotope's tabulated quadrupole moment Q (Stone, IAEA, INDC(NDS)-0833, 2021). A site's number counts its element's sites in the structure's order.", "The remaining notes are on the crystal's structure and ground state.", "In our tests on compounds of Rh, Ir, Pd, Pt or Au with oxygen or a halogen, the gap in r²SCAN was typically 30 to 50% narrower than HSE06's, which may itself be too wide."], "structure": {"cell": {"a": 8.499, "c": 10.069}, "sites": [["Li", "18f", 0.0389, 0.2652, 0.2102], ["Rh", "3a", 0, 0, 0], ["Rh", "3b", 0, 0, 0.5], ["F", "18f", 0.0191, 0.187, 0.8742], ["F", "18f", 0.0162, 0.2052, 0.3959]], "relaxed_in": "r²SCAN", "starting_structure": "a calculated one from the Alexandria database"}, "values": {"sites": {"Li": {"Vzz_1e21_V_per_m2": 0.096, "asymmetry": 0.64, "Vzz_axis": "at 79° to its shortest bond (to F)", "isotope": "7Li", "quadrupole_coupling_size_MHz": 0.093, "highest_NQR_line_MHz": 0.05}, "Rh1": {"Vzz_1e21_V_per_m2": 2.4, "asymmetry": 0.0}, "Rh2": {"Vzz_1e21_V_per_m2": -2.31, "asymmetry": 0.0}, "F1": {"Vzz_1e21_V_per_m2": 13.3, "asymmetry": 0.08}, "F2": {"Vzz_1e21_V_per_m2": 13.6, "asymmetry": 0.1}}}, "ground_state": {"method": "r²SCAN", "program": "dft", "energy_above_hull_meV_per_atom": 18, "magnetic_order": "none"}, "notes_on_the_results": {"notes": ["The remaining notes are on the crystal's structure and ground state.", "The crystal lies 18 meV per atom above another structure of this formula, one built by analogy with a form of Li₃ScF₆, in space group P-3c1."]}, "run_times": {"this_property": ["r²SCAN single point with electric field gradients (20 atoms, 196 k-points): 3 s on 16 vCPUs (AMD EPYC)."]}}